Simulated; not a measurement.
{"formula": "Nb2Ni3Ge", "space_group": "P6_3/mmc", "property": "magnetic ground state among collinear orders", "method": {"name": "r²SCAN", "program": "dft", "known_error": "On metals of V to Ni other than oxides and halides in our tests, it told rightly whether a magnet has a net moment or is an antiferromagnet in 82 of 96, made strong magnets' net moments 14% too large on average, and gave moments to 13 of 22 that have no magnetic order. Its competing phases and elements may have used any of our builds. Put on one zero, their energies agreed within 0.13 meV per atom in nine of ten, but about one magnetic run in fifty ended in another state."}, "notes": ["The moments are spins alone, and a site's is that within a sphere whose radius is about 0.4 of its atom's shortest bond.", "The polarisation is averaged over about 0.1 eV.", "Moments that are too large can reverse the polarisation's sign, as they do in iron.", "In our tests r²SCAN made most magnetic metals' net moments too large, a few by over half. A weak moment can be several times too large, and even a large one may not be real."], "caution": "Some of these results are doubtful; see the notes after them.", "structure": {"cell": {"a": 4.885, "c": 7.726}, "sites": [["Nb", "4f", "1/3", "2/3", 0.0642], ["Ni", "6h", 0.8293, 0.6586, 0.25], ["Ge", "2a", 0, 0, 0]], "relaxed_in": "r²SCAN", "starting_structure": "a calculated one from the Materials Project"}, "values": {"magnetic_order": "ferromagnetic", "kind_of_order_is_decided_in_this_method": true, "net_moment_μB_per_formula_unit": 3.11, "magnetisation_T": 0.45, "site_moments_μB": {"Nb": 0.56, "Ni": 0.59}, "spin_polarisation_at_fermi_level_percent": 9, "list_of_orders": [{"order": "parallel spins", "energy_meV_per_magnetic_atom": 0}, {"order": "spins opposed in 2/3 of the Ni–Ni pairs at 2.50 Å, none of the Nb–Ni pairs at 2.79 Å and 1/3 at 2.83 Å (0.4 μB on Nb and 0.3 μB on Ni)", "energy_meV_per_magnetic_atom": 32}, {"order": "spins opposed in none of the Ni–Ni pairs at 2.50 Å, all of the Nb–Ni pairs at 2.79 Å and none at 2.83 Å (0.4 μB on Nb and 0.4 μB on Ni)", "energy_meV_per_magnetic_atom": 32}]}, "ground_state": {"method": "r²SCAN", "program": "dft", "energy_above_hull_meV_per_atom": 26}, "notes_on_the_results": {"notes": ["By their coarse meshes of k-points, the list's energies can be several meV off.", "This is the lowest state found from 11 collinear starts. The list's distances and energies, per Nb or Ni atom, are from rougher runs with fewer k-points, on the structure relaxed from parallel spins. With the two compared states relaxed and with the full k-points, the best other state lies 32 meV per Nb or Ni atom higher. The list leaves out further states, from +37 up."]}}